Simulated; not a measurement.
{"material": "amorphous Si₈₇Zn₁₃ oxide", "family": "silicate glasses and oxynitrides", "design": {"base": "Si", "second": "Zn", "second_percent": 13, "third": null, "third_percent": 0, "fourth": null, "fourth_percent": 0, "nitrogen": 0}, "nominal_atomic_percent": {"O": 65.16, "Si": 30.31, "Zn": 4.53}, "method": "The learned potential PET-MAD-S 1.6 cooled 6 melts of about 100 atoms (starting temperature 4000 to 4500 K) at 88 to 99 K/ps, with its pressure corrected to DFT's, to 45% of their starting temperature, and then to 300 K in a few ps. r²SCAN+rVV10 then relaxed each glass's atoms and volume at 0 K. Springs kept the hot anions from pairing. So fast a quench leaves more disorder than a real glass has, and the composition may really crystallise or unmix. VASP then calculated the cells in r²SCAN+rVV10 at one k-point, without spin. A cell counts as relaxed if no force is over 0.15 eV/Å. A learned potential proposes how the ions follow a strain or a field, and directions in which it slides are pinned. That can leave one cell's modulus a fifth too high. The moduli are Voigt's averages, an upper bound. Neighbours are counted within 1.32 times the cation's usual distance to its three nearest anions, and their means are over the cations. The mean bond length averages each kind of bond's median. The formation energy is from the elements' crystals and molecules, whose runs had their own cutoff and k-meshes, with no correction. The electrons' responses are plain r²SCAN's. The spectrum is of independent electrons on a finer mesh, with the empty bands raised by HSE06's shift. Tauc's line is fitted where α is 30,000 to 200,000 per cm, and no gap is given where it ends well below the cells' lowest transitions. The index is at 633 nm, from ε∞ in a finite field, with that spectrum's dispersion.", "check_against_measurements": {"summary": "Against measurements on dense films and bulk glasses of oxides and oxynitrides, this method's mean error, and its root-mean-square error in a change, were: density 1% low and 5% (45 cases); Young's modulus 18% low and 21% (29 cases); index 1% high and 3% (34 cases); dielectric constant κ 3% low and 37% (76 cases); Tauc gap 13% low and 23% (31 cases, and 1 with no value). Over amorphous materials of all sorts, they were 1% high and 2% for 50 bond lengths, and 1% high and 13% for 53 coordination numbers. No formation energy or thermal conductivity was compared.", "properties": {"density": {"bar": "met", "least_change_taken_as_resolved": "12%"}, "Young's modulus": {"bar": "missed, with an error in a change of 21% (23% among films), against a bar of 11% and 64% for predicting no change", "least_change_taken_as_resolved": "26%"}, "refractive index": {"bar": "missed, with an error in a change of 4.1% among films, against a bar of 3.5% and 19% for predicting no change", "least_change_taken_as_resolved": "7%"}, "dielectric constant κ": {"bar": "missed, with an error in a change of 37% (45% among films), against a bar of 15% and 90% for predicting no change", "least_change_taken_as_resolved": "45%"}, "Tauc gap": {"bar": "missed, with an error in a change of 23%, against a bar of 9% and 39% for predicting no change", "least_change_taken_as_resolved": "26%"}, "mean bond length": {"bar": "missed, with an error in a change of 2.7% among films, against a bar of 2% and 22% for predicting no change", "least_change_taken_as_resolved": "4%"}, "mean coordination number": {"bar": "missed, with an error in a change of 13% (15% among films), against a bar of 10% and 69% for predicting no change", "least_change_taken_as_resolved": "17%"}}}, "density_g_per_cm3": {"mean": 2.465, "standard_error": 0.034, "cells": 6}, "youngs_modulus_gpa": {"mean": 60.436, "standard_error": 3.642, "cells": 6}, "refractive_index": {"mean": 1.499, "standard_error": 0.008, "cells": 4}, "static_dielectric_constant": {"mean": 4.398, "standard_error": 0.07, "cells": 4}, "tauc_gap_ev": {"mean": 5.698, "standard_error": 0.059, "cells": 4}, "mean_coordination": {"mean": 3.918, "standard_error": 0.009, "cells": 6}, "mean_bond_length_angstrom": {"mean": 1.654, "standard_error": 0.003, "cells": 6}, "formation_energy_ev_per_atom": {"mean": -2.825, "standard_error": 0.009, "cells": 6}, "reuss_lower_bound_on_youngs_modulus_gpa": 47.06, "neighbours": {"O": {"Si": {"number": 1.861, "median_distance_angstrom": 1.62}, "Zn": {"number": 0.234, "median_distance_angstrom": 1.924}}, "Si": {"O": {"number": 4.0, "median_distance_angstrom": 1.62}}, "Zn": {"O": {"number": 3.37, "median_distance_angstrom": 1.924}}}, "spectrum": {"note": "Near and below the gap it includes the defect states that so fast a quench leaves.", "photon_energy_ev": [4.7, 5.2, 5.7, 6.2, 6.7, 7.2, 7.7, 8.2, 8.7], "epsilon_2": [0.003, 0.007, 0.019, 0.047, 0.097, 0.143, 0.251, 0.386, 0.422]}, "notes_on_the_results": {"remarks": ["HSE06's highest filled and lowest empty levels at Γ, which may be a defect's, lie 5.32, 4.75, 4.44, 5.77 eV apart in the cells. It puts the six levels on each side of the gap 1.27 eV further apart, on average, than r²SCAN does.", "Tauc's line is fitted to the cells' mean r²SCAN spectrum of independent electrons, raised by that much, where α is 30,000 to 200,000 cm⁻¹. α first reaches 10,000 cm⁻¹ at 6.25 eV and 100,000 cm⁻¹ at 8.60 eV.", "The cells' own indices are 1.479, 1.493, 1.511, 1.512, and those cells' mean density is 2.471 g/cm³."]}, "run_times": ["melt and quench on the learned potential PET-MAD-S 1.6 (with VASP's single points, to correct its pressure), 6 runs (98 to 101 atoms): 5,287 to 8,634 s each on 4 vCPUs (AMD EPYC).", "r²SCAN+rVV10 relaxation in VASP, 6 runs (98 to 101 atoms): 693 to 1,423 s each on 16 vCPUs (AMD EPYC, Intel Xeon).", "r²SCAN response to a field in VASP, 4 runs (98 to 101 atoms): 728 to 2,070 s each on 16 vCPUs (AMD EPYC, Intel Xeon).", "r²SCAN+rVV10 force constants in VASP, 4 runs (98 to 101 atoms): 816 to 1,805 s each on 16 vCPUs (AMD EPYC, Intel Xeon).", "r²SCAN+rVV10 elastic constants in VASP, 6 runs (98 to 101 atoms): 1,577 to 5,085 s each on 16 vCPUs (AMD EPYC, Intel Xeon).", "HSE06 levels in VASP, 4 runs (98 to 101 atoms): 142 to 224 s each on 16 vCPUs (AMD EPYC, Intel Xeon).", "r²SCAN optical spectrum in VASP, 4 runs (98 to 101 atoms): 376 to 846 s each on 16 vCPUs (AMD EPYC, Intel Xeon).", "r²SCAN response to a field in VASP (again, by damped steps, as the Born charges had missed their sum rule), 2 runs (100 to 101 atoms): 2,681 to 3,286 s each on 16 vCPUs (AMD EPYC)."]}